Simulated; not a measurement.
{"series": "SiH2N(C(CH3)(NCH(CH3)2))(CH(CH3)2)* → SiHN(C(CH3)(NCH(CH3)2))(CH(CH3)2)* + H*, on the clean faces of conductors", "what_changes": "the face", "about": "These values are gathered from the members' own records, and the series may have further members that aren't given here. A pair of members is compared in the methods that have both. The methods disagree on it if two put it in opposite orders, each by more than any stated margin, and it's otherwise too close to tell if one is within that margin. Signs are counted likewise. A percentage is null where the mean size is within the margin. Agreement between methods doesn't show that they're right.", "quantities": [{"quantity": "the reaction's energy, in eV", "methods_and_checks": ["Plane-wave PAW DFT. rev-vdW-DF2 made the structures and vibrations, from starts that learned potentials proposed, and r²SCAN+rVV10, optB88-vdW and RPBE are single points on those structures. optB88-vdW is close kin to rev-vdW-DF2, so their agreement shows little, and RPBE has no dispersion, so it binds large fragments too weakly. A star marks what is adsorbed. Each fragment is alone in its cell on a clean face, where a film that grows is crowded and rough. Energies are electronic, with no zero-point energy unless they say so. Against 9 binding energies of H, O and small molecules on Ru, Rh and Ir, derived from measurements, the mean absolute error was 0.33 eV (29% of the mean size) in rev-vdW-DF2, 0.49 (43%) in r²SCAN+rVV10, 0.33 (29%) in optB88-vdW and 0.29 (25%) in RPBE. In rev-vdW-DF2, all of them were too strong. RPBE's error is mostly that of NH₃ and two alkanes, which it binds too weakly or not at all. In rev-vdW-DF2, 7 differences between them of over 0.2 eV (0.61 on average) were 25% off, and 100% had the right sign. So rev-vdW-DF2 missed our pass mark (0.2 eV and 25%, with differences under 50% off and 85% right in sign). Trends between faces are barely tested. No measured case had a halogen, a precursor or a large ligand, or was on Mo or a compound."], "members": [{"member": "Co(0001)", "note": "SiHN(C(CH3)(NCH(CH3)2))(CH(CH3)2)* changes the cell's moment by -2.0 μB in rev-vdW-DF2, but by +0.3 in r²SCAN+rVV10, so their magnetic states may differ.", "rev-vdW-DF2": -0.19, "r²SCAN+rVV10": -0.15, "optB88-vdW": -0.16, "RPBE": -0.62}, {"member": "CoSi(100)", "rev-vdW-DF2": 0.16, "r²SCAN+rVV10": 0.07, "optB88-vdW": 0.31, "RPBE": 0.14}, {"member": "CoSi₂(110)", "rev-vdW-DF2": 0.03, "r²SCAN+rVV10": -0.09, "optB88-vdW": 0.05, "RPBE": 0.06}, {"member": "CoSi₂(111)", "rev-vdW-DF2": -0.07, "r²SCAN+rVV10": -0.21, "optB88-vdW": -0.01, "RPBE": -0.12}, {"member": "Cu(111)", "rev-vdW-DF2": 0.17, "r²SCAN+rVV10": 0.03, "optB88-vdW": 0.28, "RPBE": 0.03}, {"member": "NiSi(010)", "rev-vdW-DF2": -0.05, "r²SCAN+rVV10": -0.1, "optB88-vdW": -0.07, "RPBE": -0.03}, {"member": "NiSi(111)", "note": "SiHN(C(CH3)(NCH(CH3)2))(CH(CH3)2)* moves an atom of the slab by 0.79 Å, so it doesn't simply lie on the face as that was cut.", "rev-vdW-DF2": -0.57, "r²SCAN+rVV10": -0.83, "optB88-vdW": -0.45, "RPBE": -0.6}, {"member": "NiSi₂(111)", "rev-vdW-DF2": 0.03, "r²SCAN+rVV10": -0.01, "optB88-vdW": 0.08, "RPBE": -0.1}, {"member": "δ-Ni₂Si(100)", "rev-vdW-DF2": 0.05, "r²SCAN+rVV10": -0.04, "optB88-vdW": 0.17, "RPBE": 0.01}], "agreement": {"margin": 0.05, "all methods but RPBE": {"on_each_member's_sign": {"agree": 3, "disagree": 0, "too_close_to_tell": 6}, "on_each_pair's_order": {"agree": 27, "disagree": 2, "too_close_to_tell": 7}}, "all methods": {"on_each_member's_sign": {"agree": 3, "disagree": 2, "too_close_to_tell": 4}, "on_each_pair's_order": {"agree": 21, "disagree": 4, "too_close_to_tell": 11}}, "r²SCAN+rVV10 against rev-vdW-DF2": {"on_each_member's_sign": {"agree": 4, "disagree": 0, "too_close_to_tell": 5}, "on_each_pair's_order": {"agree": 27, "disagree": 1, "too_close_to_tell": 8}, "mean_difference": -0.0989, "mean_absolute_difference_as_percent_of_the_mean_size": 73.5, "mean_absolute_difference_in_changes_between_members_as_percent_of_their_mean_size": 39.5}, "optB88-vdW against rev-vdW-DF2": {"on_each_member's_sign": {"agree": 4, "disagree": 0, "too_close_to_tell": 5}, "on_each_pair's_order": {"agree": 31, "disagree": 0, "too_close_to_tell": 5}, "mean_difference": 0.0711, "mean_absolute_difference_as_percent_of_the_mean_size": 51.5, "mean_absolute_difference_in_changes_between_members_as_percent_of_their_mean_size": 28.2}, "RPBE against rev-vdW-DF2": {"on_each_member's_sign": {"agree": 4, "disagree": 0, "too_close_to_tell": 5}, "on_each_pair's_order": {"agree": 25, "disagree": 1, "too_close_to_tell": 10}, "mean_difference": -0.0878, "mean_absolute_difference_as_percent_of_the_mean_size": 67.4, "mean_absolute_difference_in_changes_between_members_as_percent_of_their_mean_size": 59.1}}}, {"quantity": "the barrier, as the rise from the reactants to the highest of them, the top and the products, in eV", "methods_and_checks": ["Plane-wave PAW DFT. rev-vdW-DF2 made the structures and vibrations, from starts that learned potentials proposed, and r²SCAN+rVV10, optB88-vdW and RPBE are single points on those structures. optB88-vdW is close kin to rev-vdW-DF2, so their agreement shows little, and RPBE has no dispersion, so it binds large fragments too weakly. A star marks what is adsorbed. Each fragment is alone in its cell on a clean face, where a film that grows is crowded and rough. Energies are electronic, with no zero-point energy unless they say so. Against 15 barriers of small molecules on Ru, Rh, Ir and NiAl, derived from measurements (three are those of functionals that match molecular beams, one of them RPBE), the mean absolute error was 0.41 eV (46% of the mean size) in rev-vdW-DF2, 0.50 (55%) in r²SCAN+rVV10, 0.35 (39%) in optB88-vdW and 0.16 (18%) in RPBE. On average rev-vdW-DF2 put the 7 from the gas 0.56 eV (77%) too low, the 5 splittings on the surface 0.29 eV (31%) too low and the 3 recombinations 0.28 eV (22%) too high. In rev-vdW-DF2, 29 differences between them of over 0.2 eV (0.87 on average) were 58% off, and 86% had the right sign. So rev-vdW-DF2 missed our pass mark (0.2 eV and 25%, with differences under 50% off and 85% right in sign). RPBE met it. Trends between faces are barely tested. No measured case had a halogen, a precursor or a large ligand, or was on Mo or a silicide."], "members": [{"member": "Co(0001)", "note": "SiHN(C(CH3)(NCH(CH3)2))(CH(CH3)2)* changes the cell's moment by -2.0 μB in rev-vdW-DF2, but by +0.3 in r²SCAN+rVV10, so their magnetic states may differ. The top changes the cell's moment by -3.0 μB in rev-vdW-DF2, but by +0.0 in r²SCAN+rVV10, so their magnetic states may differ. ", "r²SCAN+rVV10": 0.76, "optB88-vdW": 0.77, "RPBE": 1.16}, {"member": "CoSi(100)", "rev-vdW-DF2": 0.25, "r²SCAN+rVV10": 0.14, "optB88-vdW": 0.45, "RPBE": 0.28}, {"member": "CoSi₂(110)", "rev-vdW-DF2": 0.28, "r²SCAN+rVV10": 0.26, "optB88-vdW": 0.31, "RPBE": 0.15}, {"member": "CoSi₂(111)", "rev-vdW-DF2": 0.54, "r²SCAN+rVV10": 0.46, "optB88-vdW": 0.61, "RPBE": 0.45}, {"member": "Cu(111)", "rev-vdW-DF2": 0.5, "r²SCAN+rVV10": 0.4, "optB88-vdW": 0.6, "RPBE": 0.73}, {"member": "NiSi(010)", "rev-vdW-DF2": 0.41, "r²SCAN+rVV10": 0.44, "optB88-vdW": 0.42, "RPBE": 0.51}, {"member": "NiSi(111)", "note": "SiHN(C(CH3)(NCH(CH3)2))(CH(CH3)2)* moves an atom of the slab by 0.79 Å, so it doesn't simply lie on the face as that was cut. The top moves an atom of the slab by 0.76 Å, so it doesn't simply lie on the face as that was cut.", "rev-vdW-DF2": 0.17, "r²SCAN+rVV10": 0.02, "optB88-vdW": 0.31, "RPBE": 0.26}, {"member": "NiSi₂(111)", "rev-vdW-DF2": 0.65, "r²SCAN+rVV10": 0.7, "optB88-vdW": 0.74, "RPBE": 0.57}, {"member": "δ-Ni₂Si(100)", "rev-vdW-DF2": 0.31, "r²SCAN+rVV10": 0.32, "optB88-vdW": 0.36, "RPBE": 0.15}]}]}